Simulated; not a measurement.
{"formula": "CsSiTe3", "space_group": "Cc", "property": "effective masses", "method": {"name": "r²SCAN+rVV10 without spin–orbit coupling or phonons, as the bare bands' conductivity masses, averaged over each edge's carriers at 300 K", "program": "The DFT code and BoltzTraP2 26.3.1", "known_error": "In our tests against HSE06 with spin–orbit coupling, r²SCAN's mean masses were 8% off for the electrons of 12 semiconductors and 13% off for the holes of nine, which were mostly too light."}, "notes": ["A carrier's mass is the harmonic mean over directions.", "The distance to the next band is the least at one k-point, among the states within 0.1 eV of the edge.", "Spin–orbit coupling on its heavy atoms can change the masses markedly.", "The remaining notes are on the crystal's structure and ground state.", "The gap in r²SCAN+rVV10 is typically 20 to 30% too narrow, by our tests.", "With spin–orbit coupling a gap in r²SCAN+rVV10 is usually too narrow, so it needn't be nearer the real one than the gap without."], "structure": {"cell": {"a": 8.299, "b": 14.002, "c": 13.377, "beta": 101.33}, "sites": [["Cs", "4a", 0, 0.0959, 0], ["Cs", "4a", 0.1007, 0.2513, 0.2678], ["Si", "4a", 0.0951, 0.4215, 0.7146], ["Si", "4a", 0.4532, 0.0553, 0.4697], ["Te", "4a", 0.1515, 0.266, 0.808], ["Te", "4a", 0.239, 0.3669, 0.0001], ["Te", "4a", 0.2545, 0.1512, 0.5376], ["Te", "4a", 0.3408, 0.477, 0.2209], ["Te", "4a", 0.3575, 0.005, 0.2823], ["Te", "4a", 0.4852, 0.118, 0.0296]], "relaxed_in": "r²SCAN+rVV10", "starting_structure": "a calculated one from the Materials Project"}, "values": {"electron_mass_mₑ": 1.1, "electron_masses_by_direction_mₑ": {"normal to the bc plane": 0.74, "along c": 1.2, "along b": 1.9}, "electron_density_of_states_mass_mₑ": 1.1, "effective_density_of_conduction_states_at_300_K_per_cm3": 3e+19, "conduction_bottom_at": "Γ", "distance_to_the_next_conduction_band_eV": 0.0, "hole_mass_mₑ": 1.5, "hole_masses_by_direction_mₑ": {"at 18° from a": 1.1, "at 18° from the normal to the ab plane": 1.5, "along b": 2.4}, "hole_density_of_states_mass_mₑ": 1.5, "effective_density_of_valence_states_at_300_K_per_cm3": 4.8e+19, "valence_top_at": "Γ", "distance_to_the_next_valence_band_eV": 0.0}, "ground_state": {"method": "r²SCAN+rVV10", "program": "dft", "energy_above_hull_meV_per_atom": 0, "magnetic_order": "none"}, "run_times": {"this_property": ["r²SCAN+rVV10 single point with band energies, 6 runs (20 atoms, 12 k-points): from 21 s (bands at 22 k-points) to 2.9 min (bands at 264 k-points) on 16 vCPUs (AMD EPYC), summing to 11 min.", "BoltzTraP2, band interpolation and Boltzmann transport (20 atoms, 10 bands, 514 irreducible k-points): 10 s on 4 vCPUs (AMD EPYC).", "Together these used 3.0 vCPU-hours."]}}